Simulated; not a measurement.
{"formula": "Co2S3", "space_group": "P2_1/m", "property": "orbital make-up of the electronic states", "method": {"name": "r²SCAN, with Löwdin's projections of the states", "program": "our DFT code", "known_error": "In our tests on 61 crystals, our DFT code and VASP agreed within 0.05 eV on a centre and 1 point on a share nine times in ten, but another choice of orbitals often changes a share by 10 to 60% of itself, and typically moves a centre by 0.1 eV, or by 0.3 for an early metal's d and 0.7 for a metal's p."}, "notes": ["Our DFT code projects the states on free atoms' orbitals, made orthogonal by Löwdin's method, and our own script averages over energy, so counts and shares are approximate.", "A shell's centre is the mean energy of the middle 80% of its filled states, over all its element's atoms, and its marks are the means around their 10% and 90% points. Its count includes its share of the bonds, so a formally empty shell has one too.", "Energies are from the valence-band top, and states are counted down to −12 eV, or −17 for S 3p. A shell may have gaps between its marks, so its centre is a mean and needn't be a level. Weight in a distant band can pull a mark far out, and the centre too.", "The shares of the highest filled and the lowest empty state are means over any states that are degenerate with them. Those within 0.3 eV can differ, since a flatter band nearby can outweigh that state.", "The rest of the states lies in shells that aren't named, such as most elements' outer s, or in no orbital, as between the atoms. Most metals' empty p shells aren't projected on, so their neighbours' counts and shares take in part of that weight."], "caution": "The crystal's structure or ground state is in some doubt; see the notes after the results.", "structure": {"cell": {"a": 5.813, "b": 3.281, "c": 8.085, "beta": 103.83}, "sites": [["Co", "2e", 0.1445, 0.25, 0.167], ["Co", "2e", 0.2708, 0.25, 0.5199], ["S", "2e", 0.5134, 0.25, 0.3465], ["S", "2e", 0.786, 0.25, 0.9965], ["S", "2e", 0.9608, 0.25, 0.6517]], "relaxed_in": "r²SCAN", "starting_structure": "a calculated one from the Alexandria database"}, "values": {"filled_shells": {"Co 3d": {"electrons_per_atom": 7.7, "centre_eV": -2.11, "lower_mark_eV": -4.7, "upper_mark_eV": -0.8}, "S 3p": {"electrons_per_atom": 4.5, "centre_eV": -4.21, "lower_mark_eV": -6.7, "upper_mark_eV": -1.1}}, "shares_within_0.3_eV_of_the_valence_band_top_percent": {"S 3p": 59, "Co 3d": 39, "the rest": 3}, "shares_within_0.3_eV_of_the_conduction_band_bottom_percent": {"Co 3d": 65, "S 3p": 29, "the rest": 6}, "shares_of_the_highest_filled_state_percent": {"S 3p": 71, "Co 3d": 26, "the rest": 2}, "shares_of_the_lowest_empty_state_percent": {"Co 3d": 70, "S 3p": 23, "the rest": 7}}, "ground_state": {"method": "r²SCAN", "program": "our DFT code", "energy_above_hull_meV_per_atom": 59, "magnetic_order": "none"}, "notes_on_the_results": {"notes": ["The remaining notes are on the crystal's structure and ground state.", "Another structure of this formula, one from the Materials Project in space group R-3c, lies 36 meV per atom below the crystal.", "In r²SCAN, a gap as narrow as this crystal's is often half the real one, or less."]}, "run_times": {"this_property": ["Our DFT code, r²SCAN single point with density of states (10 atoms, 385 k-points, 1,190-point k-mesh for the density of states): 22 s on 16 vCPUs (Intel Xeon)."]}}